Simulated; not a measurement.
{"formula": "SnTe", "space_group": "Pm-3m", "property": "phonon-limited electrical resistivity", "method": {"name": "An attempt at harmonic phonons and their coupling to the electrons by linear response in PBEsol, with spin–orbit coupling", "program": "dft", "known_error": "In our tests on 16 heavy metals it gave 0.6 to 1.3 times the measured resistivities, and typically 0.85 times."}, "notes": ["The second relaxation and the linear response have no dispersion forces.", "The second relaxation has no spin–orbit coupling.", "It's in PBEsol since we don't run r²SCAN's linear response with spin–orbit coupling.", "The remaining notes are on the crystal's structure and ground state.", "A real form can lie above another if it is made at high pressure or temperature. DFT can also misrank two forms, as r²SCAN puts rutile above anatase, and hcp Co above bcc."], "values": {"resistivity_300K_microohm_cm": null}, "structure": {"cell": {"a": 3.855}, "sites": [["Sn", "1a", 0, 0, 0], ["Te", "1b", 0.5, 0.5, 0.5]], "relaxed_in": "r²SCAN+rVV10", "starting_structure": "a calculated one from the Materials Project"}, "ground_state": {"method": "r²SCAN+rVV10", "program": "dft", "energy_above_hull_meV_per_atom": 286, "magnetic_order": "none"}, "notes_on_the_results": {"notes": ["No value is given. In PBEsol it has an imaginary harmonic phonon, of 6.1i meV at q = (0.33, 0.33, 0) in the reciprocal axes of the cell that is given. The crystal may distort, or be held by its atoms' own motion, or the functional may be wrong. In that phonon, Te has 100% of the atoms' mean square displacement. Of the mean square motion between Te and its nearest neighbours (Sn), 33% is along the bonds and the rest across them. For the linear response, the crystal was first relaxed again in PBEsol, where its volume is 3.9% smaller.", "The remaining notes are on the crystal's structure and ground state.", "The crystal lies 286 meV per atom above another structure of this formula, a measured one (COD 4031692) in space group Fm-3m."]}, "run_times": {"this_property": ["PBEsol single point (2 atoms, 256 k-points): 2 s on 4 vCPUs (Intel Xeon).", "PBEsol relaxation, 2 runs (2 atoms): 5 s (1,458 k-points, 5 steps) and 16 s (4,000 k-points, 4 steps) on 4 vCPUs (Intel Xeon).", "PBEsol+SOC DFPT electron–phonon coupling with its ground state, Boltzmann resistivity and Eliashberg equations, stopped early after an imaginary phonon (2 atoms, 1,458 k-points, 54-point q-mesh): 2.8 min on 60 vCPUs (Intel Xeon).", "Together these used 2.8 vCPU-hours."]}}